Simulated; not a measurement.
{"series": "Responses to fields and strains: Fluorite oxides, in a cell of 32 formula units, as a (101) film at +2% strain", "what_changes": "the host", "about": "These values are gathered from the members' own records, and the series may have further members that aren't given here. A pair of members is compared in the methods that have both. The methods disagree on it if two put it in opposite orders, each by more than any stated margin, and it's otherwise too close to tell if one is within that margin. Signs are counted likewise. A percentage is null where the mean size is within the margin. Agreement between methods doesn't show that they're right.", "quantities": [{"quantity": "the polar phase's static permittivity normal to the film", "methods_and_checks": ["DFT, for one domain at 0 K, from structures that the learned potential PET-MAD proposed. Each functional has its own relaxations. Against measurements, the static permittivity of stress-free cells in r²SCAN+rVV10 had errors of −31 to +145% (8 values) in HfO2 and its alloys and −11 to +27% (6 values) in ZrO2 and its alloys."], "members": [{"member": "Hf0.5Zr0.5O2", "r²SCAN+rVV10": 22.9, "r²SCAN": 23.8, "PBEsol": 24.0, "LDA": 22.5}, {"member": "HfO2", "r²SCAN+rVV10": 20.4, "r²SCAN": 21.2, "PBEsol": 21.6, "LDA": 20.3}, {"member": "ZrO2", "r²SCAN+rVV10": 25.4, "r²SCAN": 26.4, "PBEsol": 26.5, "LDA": 24.6}], "agreement": {"margin": 0.2, "all methods": {"on_each_member's_sign": {"agree": 3, "disagree": 0}, "on_each_pair's_order": {"agree": 3, "disagree": 0}}, "r²SCAN against r²SCAN+rVV10": {"on_each_member's_sign": {"agree": 3, "disagree": 0}, "on_each_pair's_order": {"agree": 3, "disagree": 0}, "mean_difference": 0.9, "mean_absolute_difference_as_percent_of_the_mean_size": 3.9, "mean_absolute_difference_in_changes_between_members_as_percent_of_their_mean_size": 4.0}, "PBEsol against r²SCAN+rVV10": {"on_each_member's_sign": {"agree": 3, "disagree": 0}, "on_each_pair's_order": {"agree": 3, "disagree": 0}, "mean_difference": 1.13, "mean_absolute_difference_as_percent_of_the_mean_size": 4.9, "mean_absolute_difference_in_changes_between_members_as_percent_of_their_mean_size": 2.0}, "LDA against r²SCAN+rVV10": {"on_each_member's_sign": {"agree": 3, "disagree": 0}, "on_each_pair's_order": {"agree": 3, "disagree": 0}, "mean_difference": -0.433, "mean_absolute_difference_as_percent_of_the_mean_size": 1.9, "mean_absolute_difference_in_changes_between_members_as_percent_of_their_mean_size": 14.0}}}, {"quantity": "the polar phase's e33, in C/m²", "methods_and_checks": ["DFT, for one domain at 0 K, from structures that the learned potential PET-MAD proposed. Each functional has its own relaxations. Signs are for an axis along the polarisation, as counted from the fluorite structure. This quantity wasn't checked against measurements in HfO2 or ZrO2."], "members": [{"member": "Hf0.5Zr0.5O2", "r²SCAN+rVV10": -1.57, "r²SCAN": -1.59, "PBEsol": -1.51, "LDA": -1.54}, {"member": "HfO2", "r²SCAN+rVV10": -1.45, "r²SCAN": -1.49, "PBEsol": -1.4, "LDA": -1.41}, {"member": "ZrO2", "r²SCAN+rVV10": -1.7, "r²SCAN": -1.68, "PBEsol": -1.61, "LDA": -1.68}], "agreement": {"margin": 0.015, "all methods": {"on_each_member's_sign": {"agree": 3, "disagree": 0}, "on_each_pair's_order": {"agree": 3, "disagree": 0}}, "r²SCAN against r²SCAN+rVV10": {"on_each_member's_sign": {"agree": 3, "disagree": 0}, "on_each_pair's_order": {"agree": 3, "disagree": 0}, "mean_difference": -0.0133, "mean_absolute_difference_as_percent_of_the_mean_size": 1.7, "mean_absolute_difference_in_changes_between_members_as_percent_of_their_mean_size": 24.0}, "PBEsol against r²SCAN+rVV10": {"on_each_member's_sign": {"agree": 3, "disagree": 0}, "on_each_pair's_order": {"agree": 3, "disagree": 0}, "mean_difference": 0.0667, "mean_absolute_difference_as_percent_of_the_mean_size": 4.2, "mean_absolute_difference_in_changes_between_members_as_percent_of_their_mean_size": 16.0}, "LDA against r²SCAN+rVV10": {"on_each_member's_sign": {"agree": 3, "disagree": 0}, "on_each_pair's_order": {"agree": 3, "disagree": 0}, "mean_difference": 0.03, "mean_absolute_difference_as_percent_of_the_mean_size": 1.9, "mean_absolute_difference_in_changes_between_members_as_percent_of_their_mean_size": 8.0}}}, {"quantity": "the polar phase's d33 with its plane clamped, in pm/V", "methods_and_checks": ["DFT, for one domain at 0 K, from structures that the learned potential PET-MAD proposed. Each functional has its own relaxations. Signs are for an axis along the polarisation, as counted from the fluorite structure. This quantity wasn't checked against measurements in HfO2 or ZrO2."], "members": [{"member": "Hf0.5Zr0.5O2", "r²SCAN+rVV10": -2.62, "r²SCAN": -2.97, "PBEsol": -2.57, "LDA": -2.07}, {"member": "HfO2", "r²SCAN+rVV10": -2.49, "r²SCAN": -2.86, "PBEsol": -2.49, "LDA": -2.06}, {"member": "ZrO2", "r²SCAN+rVV10": -2.87, "r²SCAN": -3.15, "PBEsol": -2.7, "LDA": -2.16}], "agreement": {"margin": 0.05, "all methods": {"on_each_member's_sign": {"agree": 3, "disagree": 0}, "on_each_pair's_order": {"agree": 2, "disagree": 0, "too_close_to_tell": 1}}, "r²SCAN against r²SCAN+rVV10": {"on_each_member's_sign": {"agree": 3, "disagree": 0}, "on_each_pair's_order": {"agree": 3, "disagree": 0}, "mean_difference": -0.333, "mean_absolute_difference_as_percent_of_the_mean_size": 12.5, "mean_absolute_difference_in_changes_between_members_as_percent_of_their_mean_size": 23.7}, "PBEsol against r²SCAN+rVV10": {"on_each_member's_sign": {"agree": 3, "disagree": 0}, "on_each_pair's_order": {"agree": 3, "disagree": 0}, "mean_difference": 0.0733, "mean_absolute_difference_as_percent_of_the_mean_size": 2.8, "mean_absolute_difference_in_changes_between_members_as_percent_of_their_mean_size": 44.7}, "LDA against r²SCAN+rVV10": {"on_each_member's_sign": {"agree": 3, "disagree": 0}, "on_each_pair's_order": {"agree": 2, "disagree": 0, "too_close_to_tell": 1}, "mean_difference": 0.563, "mean_absolute_difference_as_percent_of_the_mean_size": 21.2, "mean_absolute_difference_in_changes_between_members_as_percent_of_their_mean_size": 73.7}}}, {"quantity": "the tetragonal phase's static permittivity normal to the film, with its fourfold axis at about 45° to the film's normal", "methods_and_checks": ["DFT, for one domain at 0 K, from structures that the learned potential PET-MAD proposed. Each functional has its own relaxations. Against measurements, the static permittivity of stress-free cells in r²SCAN+rVV10 had errors of −31 to +145% (8 values) in HfO2 and its alloys and −11 to +27% (6 values) in ZrO2 and its alloys."], "members": [{"member": "Hf0.5Zr0.5O2", "note": "In every method the tetragonal cell has distorted with the cell's own period, and only 50 to 62% of the Hf and Zr that could have eight bonds keep them. That can halve its permittivity.", "r²SCAN+rVV10": 30.3, "r²SCAN": 30.6, "PBEsol": 30.6, "LDA": 28.6}, {"member": "HfO2", "note": "In every method the tetragonal cell has distorted with the cell's own period, and only 50% of the Hf and Zr that could have eight bonds keep them. That can halve its permittivity.", "r²SCAN+rVV10": 29.8, "r²SCAN": 29.9, "PBEsol": 30.5, "LDA": 27.7}, {"member": "ZrO2", "r²SCAN+rVV10": 38.4, "r²SCAN": 40.7, "PBEsol": 39.6, "LDA": 34.0}], "agreement": {"margin": 0.3, "all methods": {"on_each_member's_sign": {"agree": 3, "disagree": 0}, "on_each_pair's_order": {"agree": 2, "disagree": 0, "too_close_to_tell": 1}}, "r²SCAN against r²SCAN+rVV10": {"on_each_member's_sign": {"agree": 3, "disagree": 0}, "on_each_pair's_order": {"agree": 3, "disagree": 0}, "mean_difference": 0.9, "mean_absolute_difference_as_percent_of_the_mean_size": 2.7, "mean_absolute_difference_in_changes_between_members_as_percent_of_their_mean_size": 25.6}, "PBEsol against r²SCAN+rVV10": {"on_each_member's_sign": {"agree": 3, "disagree": 0}, "on_each_pair's_order": {"agree": 2, "disagree": 0, "too_close_to_tell": 1}, "mean_difference": 0.733, "mean_absolute_difference_as_percent_of_the_mean_size": 2.2, "mean_absolute_difference_in_changes_between_members_as_percent_of_their_mean_size": 10.5}, "LDA against r²SCAN+rVV10": {"on_each_member's_sign": {"agree": 3, "disagree": 0}, "on_each_pair's_order": {"agree": 3, "disagree": 0}, "mean_difference": -2.73, "mean_absolute_difference_as_percent_of_the_mean_size": 8.3, "mean_absolute_difference_in_changes_between_members_as_percent_of_their_mean_size": 31.4}}}, {"quantity": "the monoclinic phase's static permittivity normal to the film, with its long axis (when stress-free) at about 45° to the film's normal, its twofold axis in the film's plane and the normal within its obtuse angle", "methods_and_checks": ["DFT, for one domain at 0 K, from structures that the learned potential PET-MAD proposed. Each functional has its own relaxations. Against measurements, the static permittivity of stress-free cells in r²SCAN+rVV10 had errors of −31 to +145% (8 values) in HfO2 and its alloys and −11 to +27% (6 values) in ZrO2 and its alloys."], "members": [{"member": "Hf0.5Zr0.5O2", "r²SCAN+rVV10": 21.0, "r²SCAN": 21.1, "PBEsol": 21.6, "LDA": 20.6}, {"member": "HfO2", "r²SCAN+rVV10": 19.8, "r²SCAN": 19.9, "PBEsol": 20.5, "LDA": 19.6}, {"member": "ZrO2", "r²SCAN+rVV10": 22.4, "r²SCAN": 22.4, "PBEsol": 22.8, "LDA": 21.6}], "agreement": {"margin": 0.2, "all methods": {"on_each_member's_sign": {"agree": 3, "disagree": 0}, "on_each_pair's_order": {"agree": 3, "disagree": 0}}, "r²SCAN against r²SCAN+rVV10": {"on_each_member's_sign": {"agree": 3, "disagree": 0}, "on_each_pair's_order": {"agree": 3, "disagree": 0}, "mean_difference": 0.0667, "mean_absolute_difference_as_percent_of_the_mean_size": 0.3, "mean_absolute_difference_in_changes_between_members_as_percent_of_their_mean_size": 3.8}, "PBEsol against r²SCAN+rVV10": {"on_each_member's_sign": {"agree": 3, "disagree": 0}, "on_each_pair's_order": {"agree": 3, "disagree": 0}, "mean_difference": 0.567, "mean_absolute_difference_as_percent_of_the_mean_size": 2.7, "mean_absolute_difference_in_changes_between_members_as_percent_of_their_mean_size": 11.5}, "LDA against r²SCAN+rVV10": {"on_each_member's_sign": {"agree": 3, "disagree": 0}, "on_each_pair's_order": {"agree": 3, "disagree": 0}, "mean_difference": -0.467, "mean_absolute_difference_as_percent_of_the_mean_size": 2.2, "mean_absolute_difference_in_changes_between_members_as_percent_of_their_mean_size": 23.1}}}]}